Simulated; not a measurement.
{"formula": "K3Mn2PaSe6", "space_group": "C2/m", "property": "effective masses", "method": {"name": "r²SCAN+rVV10 without spin–orbit coupling or phonons, as the bare bands' conductivity masses, averaged over each edge's carriers at 300 K", "program": "The DFT code and BoltzTraP2 26.3.1"}, "notes": ["A carrier's mass is the harmonic mean over directions.", "The distance to the next band is the least at one k-point, among the states within 0.1 eV of the edge.", "The moments are held in their order, which a real crystal may have lost at 300 K. Another order, even of nearly the same energy, can halve or double a heavy mass.", "Values are capped at 50 mₑ. A heavier mass is only rough, and the interpolation's noise can make it far too light.", "In reality an actinide's 5f bands are much changed by spin–orbit coupling and by correlation, which are left out, so the figures for any edge that is made of them are only a rough guide.", "Coordinates of k are in the reciprocal axes of the conventional cell.", "The remaining notes are on the crystal's structure and ground state.", "Few compounds of Pa have been made, so a missing competing phase is likelier than usual.", "Without a U, the gap in r²SCAN+rVV10 of a compound with moments on an open d shell can be several times too narrow.", "With spin–orbit coupling a gap in r²SCAN+rVV10 is usually too narrow, so it needn't be nearer the real one than the gap without.", "r²SCAN+rVV10 can choose the wrong magnetic order, or give one to a crystal that really has none."], "caution": "Some of these results are doubtful; see the notes after them.", "values": {"electron_mass_mₑ": "over 50", "electron_masses_by_direction_mₑ": {"along b": "over 50", "at 9° from a": "over 50", "at 9° from the normal to the ab plane": "over 50"}, "electron_density_of_states_mass_mₑ": 24, "effective_density_of_conduction_states_at_300_K_per_cm3": 2.9e+21, "conduction_bottom_at": "zone-boundary point k = (0, 1, 0.5)", "distance_to_the_next_conduction_band_of_its_spin_eV": 0.13, "hole_mass_mₑ": 5.6, "hole_masses_by_direction_mₑ": {"at 16° from [10−1]": 3.6, "along b": 5.6, "at 8° from [101]": 13}, "hole_density_of_states_mass_mₑ": 9.9, "effective_density_of_valence_states_at_300_K_per_cm3": 7.9e+20, "valence_top_at": "zone-boundary point k = (0.5, 0.5, 0)", "distance_to_the_next_valence_band_of_its_spin_eV": 0.01}, "structure": {"cell": {"a": 6.965, "b": 12.067, "c": 7.907, "beta": 107.05}, "sites": [["K", "2a", 0, 0, 0], ["K", "4g", 0, 0.3322, 0], ["Mn", "4h", 0, 0.1665, 0.5], ["Pa", "2d", 0, 0.5, 0.5], ["Se", "4i", 0.2305, 0, 0.7001], ["Se", "8j", 0.2348, 0.3318, 0.6997]], "relaxed_in": "r²SCAN+rVV10", "starting_structure": "a calculated one from the Alexandria database"}, "ground_state": {"method": "r²SCAN+rVV10", "program": "dft", "energy_above_hull_meV_per_atom": 10, "magnetic_order": "antiferromagnetic"}, "notes_on_the_results": {"notes": ["Electrons, whose edge lies at the zone-boundary point k = (0, 1, 0.5): 110 mₑ along b, 120 at 9° from a and 200 at 9° from the normal to the ab plane, with a harmonic mean of 140. Their density-of-states mass, with all bands and valleys, is 23.6 mₑ. At the edge's own wavevector, the next band of its spin lies 0.24 eV higher. Among the states within 0.1 eV of the edge, that vertical distance falls to about 0.13 eV.", "The gap of these bands, 1.39 eV, is well under HSE06's, 2.51, so their edges may be other states than the real ones, or have other shapes."], "on_the_method": {"known_error": "We have no test on magnets or on bands as narrow as its electrons' and holes', whose masses depend strongly on the functional, and whose real carriers often hop as small polarons."}}, "run_times": {"this_property": ["r²SCAN+rVV10 single point with band energies, 5 runs (12 atoms, 135 k-points, spin-polarised): from 22 s (bands at 55 k-points) to 2.5 min (bands at 320 k-points) on 16 vCPUs, summing to 6.8 min.", "BoltzTraP2, band interpolation and Boltzmann transport (12 atoms, 16 bands, 561 irreducible k-points): 8 s on 4 vCPUs (Intel Xeon).", "Together these used 1.8 vCPU-hours."]}}